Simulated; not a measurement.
{"step": "CHC* → C2* + H*", "face": "Ir(111)", "about": "Part of a network of reactions for the thermal atomic layer deposition of Ir on itself. The slab was cut from the crystal at rev-vdW-DF2's lattice (a = 3.859 Å), and is 11.1 Å thick, with its lowest 67% of atoms held. In rev-vdW-DF2's tests of this slab with Cl, CO and an adatom, a finer k-mesh than the energies' moved an energy of adsorption by up to 0.02 eV (1.0%), a wider cell (where the site was the same) by 0.05 eV (2.3%), and more held layers by 0.06 eV (2.9%), where the percentages are of those energies' mean size.", "method": "Plane-wave PAW DFT in our DFT code. rev-vdW-DF2 made the structures and vibrations, from starts that learned potentials proposed, and r²SCAN+rVV10, optB88-vdW and RPBE are single points on those structures. optB88-vdW is close kin to rev-vdW-DF2, so their agreement shows little, and RPBE has no dispersion, so it binds large fragments too weakly. A star marks what is adsorbed. Each fragment is alone in its cell on a clean face, where a film that grows is crowded and rough. Energies are electronic, with no zero-point energy unless they say so. The slab is Ir96, with its lowest 64 atoms held, in a cell of 1.03 nm² by 27.5 Å, with a dipole correction. Its k-mesh is 2×2 shifted for structures and 3×3 shifted for energies, which are extrapolated from a Gaussian smearing of 0.2 eV. Each energy had a search for lower electronic states. rev-vdW-DF2's also tested for a magnet, and the other methods have spin only where it found one. Wavenumbers are with the slab held still, so by the reduced mass the stretch of a bond to one of its atoms is too low, by up to about half where that atom is much the lighter. Reactants and products are each at their lowest found, and apart, from runs that aren't among those timed here. Atoms count as bonded within 1.22 times the sum of their covalent radii plus 0.1 Å, and hollows of different stacking aren't told apart.", "search": "The learned potential PET-MAD began 18 scans and 40 guesses with the bonds half made, and refined the lowest, which it also tried at 24 other places. Another learned potential climbed from 32 copies of the lowest tops. DFT tried 1 of the lowest paths, and a lower one may exist. Moves between sites and conformers are taken to be faster than the step. One calculator jumped between all these structures, which is the likely cause of any warning on its trajectory's energy.", "known_errors": ["Against 15 barriers of small molecules on Ru, Rh, Ir and NiAl, derived from measurements (three are those of functionals that match molecular beams, one of them RPBE), the mean absolute error was 0.41 eV (46% of the mean size) in rev-vdW-DF2, 0.50 (55%) in r²SCAN+rVV10, 0.35 (39%) in optB88-vdW and 0.16 (18%) in RPBE. On average rev-vdW-DF2 put the 7 from the gas 0.56 eV (77%) too low, the 5 splittings on the surface 0.29 eV (31%) too low and the 3 recombinations 0.28 eV (22%) too high. In rev-vdW-DF2, 29 differences between them of over 0.2 eV (0.87 on average) were 58% off, and 86% had the right sign. So rev-vdW-DF2 missed our pass mark (0.2 eV and 25%, with differences under 50% off and 85% right in sign). RPBE met it. Trends between faces are barely tested. No measured case had a halogen, a precursor or a large ligand, or was on Mo or a silicide.", "A random 162 steps were searched again on PET-MAD alone, about three times as hard and from another seed. In rev-vdW-DF2 its top was over 0.1 eV lower (about 14% of a typical barrier) in 24, and that much higher in 11. Only 10 of the lower ones were converged saddles that lead to the products, and those were at most 0.5 eV lower.", "As a test of the program alone, VASP made r²SCAN+rVV10 single points on the same structures for 1099 steps of smaller fragments without spin. Its barriers differed from our DFT code's by a mean 0.004 eV (0.6% of their mean size), and by at most 0.03."], "outcome": "The top is a saddle that was converged on DFT's forces, with a negative curvature along its mode. DFT relaxations from its two sides gave the structures before and after it. Those could stop at 0.05 eV/Å, so either may be a shelf and no true minimum.", "top_above_the_reactants_eV": {"rev-vdW-DF2": 1.44, "r²SCAN+rVV10": 1.44, "optB88-vdW": 1.53, "RPBE": 1.52, "range": "0.09 eV, 6% of their mean size (0.09 eV without RPBE)"}, "reaction_energy_eV": {"rev-vdW-DF2": 0.69, "r²SCAN+rVV10": 0.64, "optB88-vdW": 0.75, "RPBE": 0.76, "range": "0.12 eV, 17% of their mean size (0.11 eV without RPBE)", "signs": "agree"}, "rates": {"about": "By transition-state theory, at kT/h over the highest in free energy of the top and the two sides, with no tunnelling, diffusion or count of equivalent paths. Where two fragments meet, a constant is per site, and is to be multiplied by both coverages. The adsorbate's atoms vibrate harmonically on a rigid slab, with imaginary modes and those under 50 cm⁻¹ raised to that, which understates the entropy of what is loosely bound.", "°C": [200, 300, 400], "forward": {"rev-vdW-DF2_zero_point_change_to_the_top_eV": -0.16, "rev-vdW-DF2_prefactor_over_the_top_at_300_°C_per_s": "9.9e+12", "log10_rate_constant_per_s": {"rev-vdW-DF2": [-0.7, 1.7, 3.5], "r²SCAN+rVV10": [-0.7, 1.8, 3.5], "optB88-vdW": [-1.6, 1.0, 2.8], "RPBE": [-1.6, 1.0, 2.9], "range": [0.9, 0.8, 0.7], "range_without_RPBE": [0.9, 0.8, 0.7]}}, "backward": {"rev-vdW-DF2_zero_point_change_to_the_top_eV": -0.05, "rev-vdW-DF2_prefactor_over_the_top_at_300_°C_per_s": "8.5e+12", "log10_rate_constant_per_s": {"rev-vdW-DF2": [5.4, 6.8, 7.7], "r²SCAN+rVV10": [4.9, 6.3, 7.3], "optB88-vdW": [5.1, 6.5, 7.5], "RPBE": [5.2, 6.6, 7.6], "range": [0.5, 0.5, 0.4], "range_without_RPBE": [0.5, 0.5, 0.4]}}}, "in_rev-vdW-DF2": {"apart": {"CHC*": "C to 3 Ir; C to 2 Ir", "C2*": "C to 3 Ir (×2)", "H*": "H to 1 Ir"}, "along_the_path": {"before": {"eV_against_the_top_on_the_structures_mesh": -1.41, "parting_C2–H3_Å": 1.09, "bonded": "C to 3 Ir; C to 2 Ir"}, "top": {"eV_against_the_top_on_the_structures_mesh": 0.0, "parting_C2–H3_Å": 1.53, "bonded": "C to 3 Ir (×2); H to 1 Ir"}, "after": {"eV_against_the_top_on_the_structures_mesh": -0.61, "parting_C2–H3_Å": 2.6, "bonded": "C to 3 Ir (×2); H to 1 Ir"}}, "at_the_top": {"bonds_to_the_slab_Å": {"C1–Ir(s)": [2.03, 2.12, 2.12], "C2–Ir(s)": [2.02, 2.09, 2.1], "H3–Ir(s)": [1.7]}, "own_bonds_Å": {"C1–C2": 1.39}, "bader_charge_e": -0.62, "bader_charges_e": {"C1": -0.31, "C2": -0.39, "H3": 0.07}, "work_function_eV": {"clean": 5.75, "with_it": 5.55}, "d_band_centre_of_the_bonded_atoms_when_clean_eV": -2.13, "largest_move_of_a_slab_atom_Å": 0.27, "wavenumbers_cm-1": "1081i 243 379 384 398 447 474 1215 1766", "structure_Å": "C1 0.00 0.00 1.34; C2 -0.02 -1.39 1.29; H3 0.00 -2.79 1.92; Ir(s) -1.53 -0.68 0.04; Ir(s) -0.01 1.65 0.16; Ir(s) 1.51 -0.70 0.03; Ir(s) 0.00 -3.12 0.25"}}, "run_times": ["a search for a fragment's poses with the learned potential PET-MAD (99 atoms): 126 s on 16 vCPUs (AMD EPYC).", "a search for a step's saddles with the learned potential PET-MAD (99 atoms): 761 s on 16 vCPUs (AMD EPYC).", "rev-vdW-DF2 search for a saddle and its ends in our DFT code, with the learned potential PET-MAD choosing the steps (99 atoms): 550 s on 16 vCPUs (AMD EPYC).", "rev-vdW-DF2 relaxation of a slab in our DFT code (96 atoms): 58 s on 16 vCPUs (AMD EPYC).", "rev-vdW-DF2 single point on a slab in our DFT code, with a search for lower electronic states, 3 runs (96 to 99 atoms): 30 to 457 s each on 16 vCPUs (AMD EPYC).", "r²SCAN+rVV10 single point on a slab in our DFT code, with a search for lower electronic states, 2 runs (96 to 99 atoms): 200 to 206 s each on 16 vCPUs (AMD EPYC).", "optB88-vdW single point on a slab in our DFT code, with a search for lower electronic states, 2 runs (96 to 99 atoms): 52 to 101 s each on 16 vCPUs (AMD EPYC).", "RPBE single point on a slab in our DFT code, with a search for lower electronic states, 2 runs (96 to 99 atoms): 39 to 55 s each on 16 vCPUs (AMD EPYC).", "searches for saddles and their ends with a learned potential, and not DFT (99 atoms): 18 s on one shared H100.", "rev-vdW-DF2 force constants of an adsorbate by finite differences in our DFT code (99 atoms): 479 s on 16 vCPUs (AMD EPYC)."]}